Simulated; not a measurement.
{"formula": "SrCaNp2O8", "space_group": "P2/c", "property": "magnetic ground state among collinear orders", "method": {"name": "r²SCAN", "program": "dft", "known_error": "On compounds of Ce, Yb and the actinides in our tests, it told rightly whether a magnet has a net moment or is an antiferromagnet in 29 of 41, and gave moments to 30 of 43 that have no magnetic order."}, "notes": ["The moments are spins alone, and a site's is that within a sphere whose radius is about 0.4 of its atom's shortest bond.", "A label such as O2 counts that element's sites, in the structure's order.", "The values with spin–orbit coupling rest on a further run, with no atom moved and the spins started along c. All the others leave it out. A small change in an actinide's spin doesn't show that the coupling matters little.", "A partly filled 5f shell has several states in r²SCAN, and a calculation can end in one that is up to 0.1 eV per atom above the lowest, with another gap and another ranking of the magnetic orders. An order of the 5f electrons can distort a crystal far more here than it really does: in our tests it strained a cubic one by 3.5%.", "The moments on neptunium are the spins alone, without the orbital moment, which opposes the spin and is usually as large or larger. The real moments on neptunium, and their order, may be quite different, or they may vanish.", "r²SCAN puts the filled 5f levels of neptunium too high and the empty ones too low, so the real gap may be much wider than r²SCAN's, as it was by 1.5 to 2 eV in our tests of three dioxides.", "With spin–orbit coupling a gap in r²SCAN is usually too narrow, so it needn't be nearer the real one than the gap without."], "caution": "Some of these results are doubtful; see the notes after them.", "structure": {"cell": {"a": 12.199, "b": 3.829, "c": 7.031, "beta": 102.33}, "sites": [["Sr", "2e", 0, 0.2219, 0.25], ["Ca", "2f", 0.5, 0.7257, 0.25], ["Np", "4g", 0.2576, 0.2506, 0.0048], ["O", "4g", 0.0939, 0.2824, 0.9588], ["O", "4g", 0.2161, 0.1853, 0.3306], ["O", "4g", 0.3002, 0.3124, 0.6805], ["O", "4g", 0.4205, 0.2229, 0.0516]], "relaxed_in": "r²SCAN", "starting_structure": "a calculated one, made by putting other elements into a structure from the Materials Project or the Crystallography Open Database and relaxing it with the learned potential PET-OMat"}, "values": {"magnetic_order": "antiferromagnetic", "kind_of_order_is_decided_in_this_method": false, "net_moment_μB_per_formula_unit": 0.0, "site_moments_μB": {"Np": [0.96, -0.96], "O2": [0.06, -0.06], "O4": [0.05, -0.05], "O1": [0.05, -0.05], "O3": [0.06, -0.06]}, "with_spin_orbit": {"sizes_of_spin_moments_μB": {"Np": 0.87}}, "without_it_on_the_same_k_points": {"sizes_of_spin_moments_μB": {"Np": 0.96}}, "list_of_orders_from_another_structure_or_filling": [{"order": "spins opposed in 2/3 of the Np–Np pairs at 3.89 Å, 1/3 at 6.22 Å and 2/3 at 6.57 Å", "energy_meV_per_magnetic_atom": -53}, {"order": "spins opposed in 2/3 of the Np–Np pairs at 3.89 Å, 1/3 at 6.22 Å and 1/3 at 6.57 Å", "energy_meV_per_magnetic_atom": -37}, {"order": "spins opposed in 2/3 of the Np–Np pairs at 3.89 Å, 2/3 at 6.22 Å and 1/3 at 6.57 Å", "energy_meV_per_magnetic_atom": -37}, {"order": "spins opposed in 2/3 of the Np–Np pairs at 3.89 Å, 2/3 at 6.22 Å and 2/3 at 6.57 Å", "energy_meV_per_magnetic_atom": -37}, {"order": "the ground state's order (spins opposed in none of the Np–Np pairs at 3.89 Å, all at 6.22 Å and all at 6.57 Å)", "energy_meV_per_magnetic_atom": -0.1}, {"order": "parallel spins", "energy_meV_per_magnetic_atom": 0}]}, "ground_state": {"method": "r²SCAN", "program": "dft", "energy_above_hull_meV_per_atom": 42}, "notes_on_the_results": {"notes": ["By their coarse meshes of k-points, the list's energies can be several meV off.", "The crystal's relaxation began in space group R-3m with 12 atoms in the primitive cell, and didn't keep that symmetry.", "The magnetic order is undecided, since the lowest states are too close to rank with confidence. One of them has a net moment of 2.0 μB per formula unit, and the values are for another. Spins are parallel out to 4.00 Å, and opposed in all of the Np–Np pairs at 6.18 Å and in all at 6.23 Å. The spins form alternating (100) layers, 5.8 to 6.1 Å apart.", "This is the lowest state found from ten collinear starts. The list's distances and energies, per Np, are from rougher runs with fewer k-points, on the structure to which parallel spins first relaxed. With the two compared states relaxed and with the full k-points, this state lies 0.1 meV per Np below parallel spins. The order that is lowest in the list ends 8.1 meV per Np above this one. The list leaves out further states, from −37 up.", "Parallel spins gain 190 meV per Np by a distortion that changes the crystal's symmetry, to which an opposed order led, and the comparison allows for that. Much of that gain may come from another filling of the f orbitals, and not from the atoms' moves.", "The list is from before parallel spins gained 190 meV per Np, so its differences hold much of that gain, and aren't couplings of the spins."]}}